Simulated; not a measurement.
{"material": "amorphous SiO₂/largely crystalline HfO₂ with an oxide layer of 50% Al and 50% Dy", "family": "dipole layers between amorphous silica and largely crystalline hafnia", "design": {"dopant": "Al", "codopant": "Dy", "share": 50}, "added_cations_1e14_per_cm2": {"Al": 3.63, "Dy": 3.63}, "method": "Learned potentials made this structure. NEP89 quenched the two films, and PET-MAD relaxed them, and then, with every mass set to 25 u, melted the middle of the stack at 5000 K, held it at 3200 K for 4.5 ps, cooled it to 1400 K in 9 ps and then to 100 K, and relaxed it. r²SCAN in our DFT code at 500 eV (PAW, Γ point, dipole correction) then relaxed it for up to 12 steps, towards 0.12 eV/Å. Atoms tagged 0 stayed where the potentials put them, and those tagged 2 moved as one body. The undoped stacks' and crystalline oxides' values were calculated beforehand in our DFT code, with the same PAW files. A threshold shift is the vacuum step of a blank, which is the same stack with a layer of HfO₂, less this stack's. The learned potential is poor for open 4f shells, so it melted Y in place of Dy, and only the DFT relaxation tells the two apart. There Dy is trivalent, with its 4f electrons held in the core, so their levels are left out of the gap.", "check_against_measurements": "This method missed its check: for six elements, differences between mean shifts were 0.32 V off, where 0.25 was allowed and predicting no change gives 0.44. That supports a large change's direction, and not its size. The other quantities are unchecked. Measured with Al alone, in other stacks: +40 mV for each 10¹⁴/cm² (Suarez-Segovia et al., IEEE Electron Device Letters), and +0.12 V for 0.56 nm of its oxide (Zheng et al., IEEE Transactions on Electron Devices, 2022). Measured with Dy alone, in other stacks: about −0.25 V from a 1 nm cap, of which an unknown share reached the interface (Van Elshocht et al., Journal of Vacuum Science and Technology B 27, 209, 2009).", "limits": "There is no silicon channel, gate metal or fixed charge, and the layer was put at the interface by hand. The potentials have no explicit long-range electrostatics. PET-MAD's energies favour large dipoles more than r²SCAN's do, so it probably exaggerates differences between layers. The slab's free faces can set its gap. The melt's height is fixed by an assumed volume for each oxide, which the added thickness mostly repeats.", "note": "This is one small glass. Its step scatters from glass to glass by 0.6 to 1.2 V, depending on the layer, so only the mean of many is a prediction. A state's shares are as our DFT code divides it among the atoms, and another division would give other shares.", "caution": "Some of these results are doubtful; see the notes after them.", "zero_of_the_shifts": "The blank only adds HfO₂ to HfO₂, which should shift nothing, yet its vacuum step lies 0.26 ± 0.05 V from that of the stack with no layer, for an unknown cause. So the zero of these shifts is unsure by about that much, and those from the blank were mostly more negative than the measured ones. This layer's mean shift is negative from the blank and positive from the stack with no layer, so the calculation doesn't show which way it moves a threshold.", "threshold_shift_of_all_cells_V": {"mean": -0.203, "standard_error": 0.077, "cells": 127, "mean_from_the_stack_with_no_layer": 0.067}, "r2SCAN": {"vacuum_step_hafnia_less_silica_eV": -2.747, "slab_gap_eV": 3.374, "highest_filled_state_shares": {"Si": 0.03, "O": 0.95, "Hf": 0.01, "Al": 0.0, "Dy": 0.01}, "lowest_empty_state_shares": {"Si": 0.0, "O": 0.41, "Hf": 0.58, "Al": 0.0, "Dy": 0.0}, "threshold_shift_V": 1.203, "largest_force_left_eV_per_angstrom": 0.073, "dopants": {"Al": {"effective_coordination_number": 3.92, "oxygen_bond_angstrom": 1.777, "share_of_its_oxygens_on_Si": 0.64, "share_of_its_oxygens_on_Hf": 0.29}, "Dy": {"effective_coordination_number": 5.62, "oxygen_bond_angstrom": 2.287, "share_of_its_oxygens_on_Si": 0.55, "share_of_its_oxygens_on_Hf": 0.5}}, "Si_O_Si_bridges": 37, "oxygens_on_one_Si": 22, "O_O_bonds": 0}, "structure_from_the_learned_potentials": {"cell_angstrom": [10.5, 10.5, 29.0], "elements": "Si O Si Si Si O O O O Si O O Si O O O O O Si O O Si O O Si Si O Si O Si O O O O Si O O Si O Si O O O Si Si O Si Si Si O Si O O O Si O O O O O O O O Si O O O O O Si O O Hf O Hf O O O O O O Hf O O O Hf Hf O Hf O O Hf Hf Hf O O Hf O Hf O O Hf Hf Hf O Hf O O O Hf O O Hf Hf Hf O O O O O O Hf O O Hf O O O O O O O O O O Hf O O Hf Hf O O O O Al Dy Dy O O O Al O O O O Dy Al O Dy O O Al O O", "tags": "00001001110001000001110011011001110110111000011011000011100110111100100022121212221221212222211121112112212222112212212112211122222111111211111111111111111111111111", "positions_angstrom": [[8.664, 9.329, 6.362], [10.185, 8.838, 6.301], [7.684, 6.596, 6.215], [7.259, 2.282, 8.641], [9.435, 7.954, 11.064], [2.057, 10.131, 6.283], [5.978, 1.662, 7.847], [4.064, 5.466, 12.983], [6.475, 6.49, 12.728], [2.882, 2.401, 9.228], [9.453, 3.037, 5.368], [3.985, 9.291, 7.758], [4.941, 5.082, 6.388], [2.058, 9.644, 10.74], [10.035, 4.465, 7.617], [1.264, 8.725, 8.347], [8.048, 9.364, 7.882], [1.68, 3.224, 8.414], [7.469, 8.053, 8.682], [0.761, 7.302, 17.836], [3.236, 7.616, 9.609], [4.49, 0.506, 16.504], [6.226, 5.941, 5.872], [8.746, 0.332, 5.752], [5.324, 4.457, 9.323], [5.393, 5.402, 12.065], [8.416, 2.32, 7.526], [9.674, 0.141, 14.806], [4.204, 3.299, 9.426], [5.539, 1.998, 6.302], [4.389, 0.881, 6.031], [4.632, 7.511, 15.164], [0.427, 7.619, 10.467], [7.661, 1.416, 10.003], [3.386, 0.126, 7.073], [2.949, 1.54, 10.66], [0.475, 4.804, 10.104], [2.026, 5.938, 6.236], [8.11, 7.857, 10.109], [8.055, 6.219, 13.274], [6.788, 3.769, 9.149], [6.88, 1.986, 5.379], [7.811, 8.13, 5.614], [4.512, 8.522, 9.06], [0.859, 4.606, 8.531], [8.151, 10.332, 15.2], [3.408, 10.492, 11.026], [1.22, 8.806, 6.725], [0.998, 4.441, 11.64], [5.262, 5.628, 10.465], [9.922, 4.499, 5.988], [8.8, 5.603, 5.593], [1.813, 5.718, 7.837], [5.887, 7.891, 8.541], [4.66, 6.788, 16.567], [1.185, 5.788, 12.545], [9.081, 6.805, 12.163], [4.932, 5.23, 7.992], [3.539, 5.602, 5.77], [5.306, 0.105, 15.147], [10.303, 1.537, 15.447], [0.9, 5.006, 5.472], [4.641, 9.679, 10.254], [1.744, 8.337, 9.828], [3.944, 0.324, 12.527], [8.041, 4.644, 13.601], [4.967, 3.49, 6.078], [1.839, 7.519, 5.983], [3.409, 7.326, 17.575], [8.409, 1.913, 5.955], [7.998, 6.759, 7.83], [3.024, 1.074, 8.316], [6.287, 5.32, 22.106], [7.398, 3.57, 21.815], [4.513, 0.261, 19.636], [10.12, 0.068, 21.618], [3.092, 10.245, 16.848], [7.729, 1.821, 23.629], [0.006, 9.292, 15.221], [4.92, 1.818, 23.581], [10.119, 3.563, 21.614], [3.622, 0.068, 23.204], [4.321, 5.159, 16.453], [2.15, 0.067, 21.812], [7.4, 0.072, 21.816], [10.029, 7.474, 15.816], [1.035, 1.817, 22.095], [1.275, 6.427, 15.437], [1.037, 8.818, 22.097], [2.478, 8.819, 23.627], [2.478, 1.82, 23.621], [8.875, 3.568, 23.202], [1.037, 5.316, 22.096], [10.327, 3.654, 19.423], [0.632, 1.75, 20.03], [0.698, 0.011, 17.877], [6.288, 8.822, 22.104], [3.056, 8.191, 12.996], [7.409, 8.677, 18.347], [1.049, 3.541, 17.741], [4.871, 0.07, 21.621], [4.722, 6.984, 19.502], [9.924, 6.921, 19.425], [8.874, 0.07, 23.204], [7.731, 5.319, 23.632], [1.983, 8.94, 18.19], [10.172, 1.819, 23.574], [4.921, 5.319, 23.58], [2.149, 7.068, 21.814], [6.284, 1.821, 22.105], [9.842, 0.742, 13.258], [2.451, 3.78, 11.507], [3.623, 7.067, 23.206], [3.62, 3.568, 23.205], [9.963, 0.143, 19.467], [10.118, 7.067, 21.614], [4.921, 8.817, 23.577], [8.746, 8.598, 19.786], [2.478, 5.318, 23.626], [3.544, 1.921, 19.389], [9.401, 9.502, 11.464], [8.877, 7.068, 23.205], [7.731, 8.824, 23.631], [5.372, 3.365, 14.513], [4.654, 3.674, 19.573], [9.052, 5.205, 19.075], [4.87, 7.068, 21.621], [10.173, 5.316, 23.571], [4.87, 3.568, 21.622], [2.15, 3.57, 21.809], [10.173, 8.813, 23.573], [7.336, 1.792, 13.368], [0.801, 8.941, 19.906], [3.471, 9.013, 19.518], [6.103, 1.721, 19.964], [8.112, 0.474, 11.786], [5.895, 5.405, 20.032], [7.399, 7.071, 21.821], [7.165, 1.825, 18.174], [2.55, 6.536, 13.707], [5.508, 0.212, 17.795], [8.911, 2.28, 18.912], [5.807, 3.469, 17.969], [5.854, 7.192, 17.677], [0.352, 2.206, 13.687], [5.003, 9.008, 13.439], [1.659, 1.719, 16.606], [8.162, 0.007, 18.228], [2.006, 2.315, 14.304], [8.549, 6.966, 14.641], [5.226, 3.432, 16.245], [6.771, 9.826, 12.481], [0.033, 3.371, 12.439], [6.853, 2.129, 16.209], [0.905, 5.419, 19.942], [3.671, 2.67, 12.812], [6.89, 0.971, 14.872], [8.796, 7.557, 17.434], [2.052, 5.482, 17.529], [4.002, 2.075, 16.475], [5.809, 3.819, 12.073], [6.801, 3.451, 13.469], [6.02, 8.718, 19.892], [3.515, 5.258, 19.207]]}, "structure_after_r2SCAN": {"cell_angstrom": [10.5, 10.5, 29.0], "elements": "Si O Si Si Si O O O O Si O O Si O O O O O Si O O Si O O Si Si O Si O Si O O O O Si O O Si O Si O O O Si Si O Si Si Si O Si O O O Si O O O O O O O O Si O O O O O Si O O Hf O Hf O O O O O O Hf O O O Hf Hf O Hf O O Hf Hf Hf O O Hf O Hf O O Hf Hf Hf O Hf O O O Hf O O Hf Hf Hf O O O O O O Hf O O Hf O O O O O O O O O O Hf O O Hf Hf O O O O Al Dy Dy O O O Al O O O O Dy Al O Dy O O Al O O", "tags": "00001001110001000001110011011001110110111000011011000011100110111100100022121212221221212222211121112112212222112212212112211122222111111211111111111111111111111111", "positions_angstrom": [[8.664, 9.329, 6.362], [10.185, 8.838, 6.301], [7.684, 6.596, 6.215], [7.259, 2.282, 8.641], [9.489, 7.944, 10.994], [2.057, 10.131, 6.283], [5.978, 1.662, 7.847], [4.178, 5.389, 12.89], [6.564, 6.55, 12.662], [2.891, 2.415, 9.215], [9.453, 3.037, 5.368], [3.985, 9.291, 7.758], [4.941, 5.082, 6.388], [2.039, 9.666, 10.696], [10.035, 4.465, 7.617], [1.264, 8.725, 8.347], [8.048, 9.364, 7.882], [1.68, 3.224, 8.414], [7.469, 8.053, 8.682], [0.999, 7.524, 17.579], [3.247, 7.61, 9.603], [4.73, 0.682, 16.253], [6.226, 5.941, 5.872], [8.746, 0.332, 5.752], [5.347, 4.462, 9.307], [5.523, 5.436, 11.984], [8.416, 2.32, 7.526], [9.908, 0.197, 14.638], [4.239, 3.286, 9.45], [5.539, 1.998, 6.302], [4.389, 0.881, 6.031], [4.763, 7.642, 14.908], [0.468, 7.57, 10.417], [7.714, 1.424, 9.967], [3.386, 0.126, 7.073], [2.949, 1.552, 10.651], [0.45, 4.84, 10.079], [2.026, 5.938, 6.236], [8.112, 7.875, 10.112], [8.145, 6.292, 13.226], [6.808, 3.775, 9.13], [6.88, 1.986, 5.379], [7.811, 8.13, 5.614], [4.512, 8.522, 9.06], [0.859, 4.606, 8.531], [8.391, 10.357, 15.032], [3.385, 10.497, 11.011], [1.22, 8.806, 6.725], [1.039, 4.503, 11.578], [5.288, 5.681, 10.408], [9.922, 4.499, 5.988], [8.8, 5.603, 5.593], [1.813, 5.718, 7.837], [5.887, 7.891, 8.541], [4.866, 6.956, 16.322], [1.294, 5.845, 12.465], [9.168, 6.795, 12.092], [4.932, 5.23, 7.992], [3.539, 5.602, 5.77], [5.512, 0.203, 14.915], [10.493, 1.61, 15.284], [0.9, 5.006, 5.472], [4.642, 9.666, 10.283], [1.764, 8.33, 9.807], [3.954, 0.369, 12.493], [8.149, 4.739, 13.616], [4.967, 3.49, 6.078], [1.839, 7.519, 5.983], [3.645, 7.519, 17.342], [8.409, 1.913, 5.955], [7.998, 6.759, 7.83], [3.024, 1.074, 8.316], [6.59, 5.571, 21.804], [7.702, 3.821, 21.514], [4.769, 0.509, 19.351], [10.423, 0.318, 21.316], [3.338, 10.426, 16.616], [8.032, 2.072, 23.328], [0.273, 9.367, 15.036], [5.224, 2.068, 23.28], [10.422, 3.814, 21.312], [3.926, 0.318, 22.903], [4.517, 5.326, 16.231], [2.454, 0.317, 21.511], [7.703, 0.323, 21.514], [10.242, 7.567, 15.617], [1.338, 2.068, 21.793], [1.469, 6.514, 15.267], [1.34, 9.068, 21.796], [2.782, 9.069, 23.325], [2.781, 2.071, 23.319], [9.178, 3.818, 22.901], [1.34, 5.567, 21.794], [10.57, 3.872, 19.138], [0.919, 1.994, 19.741], [0.95, 0.217, 17.616], [6.591, 9.072, 21.802], [3.229, 8.166, 12.694], [7.676, 8.914, 18.067], [1.258, 3.745, 17.458], [5.174, 0.321, 21.32], [4.989, 7.228, 19.215], [10.161, 7.159, 19.152], [9.177, 0.32, 22.903], [8.034, 5.569, 23.33], [2.233, 9.147, 17.931], [10.476, 2.069, 23.272], [5.224, 5.57, 23.278], [2.452, 7.318, 21.512], [6.588, 2.071, 21.803], [10.086, 0.779, 13.093], [2.47, 3.813, 11.392], [3.926, 7.317, 22.904], [3.924, 3.818, 22.903], [10.217, 0.396, 19.174], [10.421, 7.317, 21.312], [5.224, 9.068, 23.275], [9.014, 8.865, 19.515], [2.781, 5.568, 23.324], [3.83, 2.184, 19.118], [9.513, 9.488, 11.397], [9.18, 7.318, 22.904], [8.034, 9.074, 23.329], [5.524, 3.43, 14.288], [4.979, 3.922, 19.275], [9.287, 5.428, 18.895], [5.173, 7.319, 21.319], [10.476, 5.566, 23.269], [5.173, 3.818, 21.32], [2.453, 3.82, 21.507], [10.476, 9.064, 23.272], [7.618, 1.893, 13.2], [1.082, 9.168, 19.642], [3.748, 9.248, 19.247], [6.39, 1.965, 19.669], [8.31, 0.527, 11.675], [6.198, 5.653, 19.732], [7.702, 7.322, 21.519], [7.436, 2.029, 17.856], [2.723, 6.582, 13.535], [5.77, 0.407, 17.533], [9.185, 2.481, 18.629], [6.101, 3.683, 17.647], [6.085, 7.403, 17.382], [0.497, 2.287, 13.563], [5.122, 9.1, 13.215], [1.894, 1.914, 16.38], [8.445, 0.228, 17.935], [2.161, 2.459, 14.145], [8.665, 7.107, 14.544], [5.399, 3.615, 15.988], [6.942, 9.976, 12.469], [0.065, 3.473, 12.398], [7.108, 2.192, 15.915], [1.196, 5.65, 19.606], [3.798, 2.744, 12.634], [7.124, 0.975, 14.618], [9.036, 7.7, 17.248], [2.266, 5.679, 17.35], [4.225, 2.241, 16.249], [6.031, 3.886, 11.909], [6.993, 3.504, 13.318], [6.308, 8.95, 19.608], [3.809, 5.486, 18.975]]}, "notes_on_the_results": {"known_limit": "Where our DFT code holds a lanthanide's 4f shell in the core, it uses pslibrary's PAW files with an added f projector. That projector was set by agreement with VASP, so a repeat in VASP isn't wholly independent. "}, "run_times": ["melt and quench of 2 cells with the learned potential PET-MAD, 64 runs (164 atoms): 2,225 to 6,183 s each on 4 vCPUs (AMD EPYC, Intel Xeon).", "r²SCAN relaxation in our DFT code, 128 runs (164 atoms): 113 to 864 s each on 16 vCPUs (AMD EPYC, Intel Xeon).", "HSE06 single point in our DFT code, 4 runs (164 atoms): 510 to 821 s each on 16 vCPUs (AMD EPYC, Intel Xeon)."]}